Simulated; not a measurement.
{"formula": "C8H12Cl2CuN6", "space_group": "P2_1/c", "property": "magnetic ground state among collinear orders", "method": {"name": "r²SCAN+rVV10", "program": "dft", "known_error": "On insulators without a U in our tests, it told rightly whether a magnet has a net moment or is an antiferromagnet in 124 of 135, missed measured ordered moments by 0.4 μB on average, and gave an order to 9 of 22 that really have none. Its competing phases and elements may have used one too. Put on one zero, their energies agreed within 0.13 meV per atom in nine of ten, but about one magnetic run in fifty ended in another state."}, "notes": ["The moments are spins alone, and a site's is that within a sphere whose radius is about 0.4 of its atom's shortest bond.", "A label such as N1 counts that element's sites, in the structure's order.", "r²SCAN binds monovalent Cu in halides too weakly against divalent Cu and the metal, by 0.3 to 0.5 eV for each Cu atom in our tests against measurement. So it makes the real CuCl, CuBr and CuI unstable, and halides with less Cu too stable.", "Without a U, the gap in r²SCAN+rVV10 of a compound with moments on an open d shell can be several times too narrow."], "caution": "Some of these results are doubtful; see the notes after them.", "values": {"magnetic_order": "ferromagnetic", "kind_of_order_is_decided_in_this_method": false, "net_moment_μB_per_formula_unit": 1.0, "magnetisation_T": 0.038, "site_moments_μB": {"Cu": 0.63, "N1": 0.05, "Cl": 0.09}, "list_of_orders": [{"order": "spins opposed in none of the Cu–Cu pairs at 6.41 Å and all at 7.53 Å", "energy_meV_per_magnetic_atom": -0.1}, {"order": "parallel spins", "energy_meV_per_magnetic_atom": 0}, {"order": "spins opposed in half of the Cu–Cu pairs at 6.41 Å and all at 7.53 Å", "energy_meV_per_magnetic_atom": 0.2}, {"order": "spins opposed in half of the Cu–Cu pairs at 6.41 Å and none at 7.53 Å", "energy_meV_per_magnetic_atom": 0.3}, {"order": "spins opposed in all of the Cu–Cu pairs at 6.41 Å and all at 7.53 Å", "energy_meV_per_magnetic_atom": 0.4}]}, "structure": {"cell": {"a": 7.528, "b": 9.322, "c": 8.795, "beta": 97.04}, "sites": [["Cu", "2a", 0, 0, 0], ["C", "4e", 0.0138, 0.2246, 0.3194], ["C", "4e", 0.2736, 0.1995, 0.901], ["C", "4e", 0.4498, 0.0999, 0.3043], ["C", "4e", 0.4849, 0.524, 0.9166], ["N", "4e", 0.1012, 0.1668, 0.9], ["N", "4e", 0.122, 0.128, 0.2716], ["N", "4e", 0.2872, 0.1784, 0.3251], ["H", "4e", 0.1294, 0.719, 0.2061], ["H", "4e", 0.3873, 0.138, 0.9512], ["H", "4e", 0.3744, 0.6009, 0.8988], ["H", "4e", 0.3956, 0.079, 0.6137], ["H", "4e", 0.4343, 0.0598, 0.1873], ["H", "4e", 0.4416, 0.6781, 0.1809], ["Cl", "4e", 0.2652, 0.6237, 0.4925]], "relaxed_in": "r²SCAN+rVV10", "starting_structure": "a measured one from the Crystallography Open Database"}, "ground_state": {"method": "r²SCAN+rVV10", "program": "dft", "energy_above_hull_meV_per_atom": 230}, "notes_on_the_results": {"notes": ["By their coarse meshes of k-points, the list's energies can be several meV off.", "The lowest orders that were compared lie within 1 meV per magnetic atom of each other, so in this method the crystal would order only below about 10 K, if at all, unless other pairs of spins couple more strongly.", "The magnetic order is undecided, since the lowest states are too close to rank with confidence. One of them has opposed spins and no net moment, and the values are for another.", "No state is clearly lower than this one, of those found from seven collinear starts. The list's distances and energies, per Cu, are from rougher runs with fewer k-points, on the structure relaxed from parallel spins. With the full k-points, and relaxed only where that promised a gain, the best other state lies 0.1 meV per Cu lower. That is so slight that parallel spins are shown by convention. The gap depends on the order: in r²SCAN+rVV10 and on the same k-points, another state, with opposed spins and no net moment, has a gap that is 0.07 eV wider. The list leaves out further states, from +0.6 up."]}}